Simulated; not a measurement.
{"formula": "Zr6TaIn5", "space_group": "Cmmm", "property": "Bader charges", "method": {"name": "r²SCAN, with Bader's analysis of the density", "program": "our DFT code", "known_error": "In our tests on over 100 crystals, our DFT code's and VASP's mean charges of an element differed by 0.01 e in the median, and by about 0.3 e at most, in perchlorates, where our DFT code's match a calculation with all the electrons."}, "notes": ["Sites are numbered by element in the order of the structure's list, and are given only where an element's atoms differ by 0.05 e or more.", "A Bader charge is not an oxidation state: in a salt it's usually smaller, and in an alloy it also counts how the atoms share the space.", "Our own script averages the atoms' charges, and gives any maximum of the density on a bond between two like atoms of a non-metal or metalloid to those atoms.", "Electrons between the atoms, as in an electride, count as an atom's unless the density has a maximum there.", "The values leave out spin–orbit coupling."], "values": {"mean_charges_e": {"Zr": 0.91, "Ta": -0.74, "In": -0.95}, "charges_of_unlike_sites_e": {"In1": -0.84, "In2": -1.0, "In3": -0.94}, "mean_basin_volumes_Å3": {"Zr": 18.0, "Ta": 24.6, "In": 25.7}}, "structure": {"cell": {"a": 4.506, "b": 13.812, "c": 8.384}, "sites": [["Zr", "4k", 0, 0, 0.2415], ["Zr", "8n", 0, 0.3349, 0.241], ["Ta", "2b", 0.5, 0, 0], ["In", "2c", 0.5, 0, 0.5], ["In", "4i", 0, 0.1602, 0], ["In", "4j", 0, 0.1689, 0.5]], "relaxed_in": "r²SCAN", "starting_structure": "a calculated one from the Alexandria database"}, "ground_state": {"method": "r²SCAN", "program": "our DFT code", "energy_above_hull_meV_per_atom": 51, "magnetic_order": "none"}, "run_times": {"this_property": ["Our DFT code, r²SCAN single point with Bader charges (12 atoms, 400 k-points): 20 s on 16 vCPUs (AMD EPYC)."]}}